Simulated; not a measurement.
{"formula": "CaMg7Si8O24", "space_group": "P1", "property": "effective masses", "method": {"name": "r²SCAN without spin–orbit coupling or phonons, as the bare bands' conductivity masses, averaged over each edge's carriers at 300 K", "program": "The DFT code and BoltzTraP2 26.3.1", "known_error": "We have no test on bands as narrow as its holes', whose masses depend strongly on the functional, and whose real carriers often hop as small polarons, while in our tests the electrons' masses of 12 semiconductors were 8% off HSE06's."}, "notes": ["A carrier's mass is the harmonic mean over directions.", "The distance to the next band is the least at one k-point, among the states within 0.1 eV of the edge.", "A density-of-states mass gives the effective density of states at 300 K, and can lie under the conductivity mass where a band isn't parabolic.", "Values are capped at 50 mₑ. A heavier mass is only rough, and the interpolation's noise can make it far too light.", "The remaining notes are on the crystal's structure and ground state.", "The gap in r²SCAN is typically 20 to 30% too narrow, by our tests."], "values": {"electron_mass_mₑ": 0.45, "electron_masses_by_direction_mₑ": {"at 3° from a": 0.43, "at 4° from b": 0.46, "at 3° from the normal to the ab plane": 0.48}, "electron_density_of_states_mass_mₑ": 0.45, "effective_density_of_conduction_states_at_300_K_per_cm3": 7.6e+18, "conduction_bottom_at": "Γ", "distance_to_the_next_conduction_band_eV": 1.68, "hole_mass_mₑ": 9.9, "hole_masses_by_direction_mₑ": {"at 3° from a": 3.9, "at 3° from b": 36, "normal to the ab plane": "over 50"}, "hole_density_of_states_mass_mₑ": 7.5, "effective_density_of_valence_states_at_300_K_per_cm3": 5.1e+20, "valence_top_at": "Γ", "distance_to_the_next_valence_band_eV": 0.05}, "structure": {"cell": {"a": 5.233, "b": 8.861, "c": 9.451, "alpha": 89.68, "beta": 76.83, "gamma": 89.92}, "sites": [["Ca", "1a", -0.0006, 0.0016, -0.0025], ["Mg", "1a", 0.4361, 0.4761, 0.5145], ["Mg", "1a", 0.4447, 0.1156, 0.5124], ["Mg", "1a", 0.4901, 0.8053, 0.0118], ["Mg", "1a", 0.4939, 0.4549, 0.0145], ["Mg", "1a", 0.9409, 0.9511, 0.5115], ["Mg", "1a", 0.943, 0.3112, 0.5122], ["Mg", "1a", 0.9936, 0.6188, 0.0101], ["Si", "1a", 0.1603, 0.3033, 0.81], ["Si", "1a", 0.2168, 0.6239, 0.3068], ["Si", "1a", 0.2393, 0.1243, 0.2232], ["Si", "1a", 0.2845, 0.7949, 0.7095], ["Si", "1a", 0.6565, 0.1192, 0.8031], ["Si", "1a", 0.7166, 0.8035, 0.3048], ["Si", "1a", 0.7339, 0.3099, 0.221], ["Si", "1a", 0.782, 0.6218, 0.7103], ["O", "1a", 0.1035, 0.6594, 0.6563], ["O", "1a", 0.164, 0.1251, 0.3983], ["O", "1a", 0.1725, 0.4632, 0.3845], ["O", "1a", 0.2143, 0.792, 0.8852], ["O", "1a", 0.2147, 0.4477, 0.8981], ["O", "1a", 0.2169, 0.9459, 0.6309], ["O", "1a", 0.2245, 0.308, 0.6347], ["O", "1a", 0.2786, 0.6239, 0.1312], ["O", "1a", 0.2827, 0.9639, 0.1473], ["O", "1a", 0.3464, 0.17, 0.8596], ["O", "1a", 0.4705, 0.6863, 0.3697], ["O", "1a", 0.4909, 0.2362, 0.1569], ["O", "1a", 0.6043, 0.757, 0.6538], ["O", "1a", 0.6582, 0.3071, 0.396], ["O", "1a", 0.6757, 0.9645, 0.3821], ["O", "1a", 0.6894, 0.9613, 0.8757], ["O", "1a", 0.711, 0.6171, 0.8868], ["O", "1a", 0.7145, 0.4734, 0.631], ["O", "1a", 0.7303, 0.1243, 0.6279], ["O", "1a", 0.7636, 0.4683, 0.1392], ["O", "1a", 0.7765, 0.7982, 0.1299], ["O", "1a", 0.852, 0.2402, 0.8656], ["O", "1a", 0.9718, 0.7416, 0.3679], ["O", "1a", 0.9939, 0.2027, 0.1638]], "relaxed_in": "r²SCAN", "starting_structure": "a calculated one from the Materials Project"}, "ground_state": {"method": "r²SCAN", "program": "dft", "energy_above_hull_meV_per_atom": 11, "magnetic_order": "none"}, "notes_on_the_results": {"notes": ["Holes, whose edge lies at Γ: 3.92 mₑ at 3° from a, 35.7 at 3° from b and 52 normal to the ab plane, with a harmonic mean of 9.93. Their density-of-states mass, with all bands and valleys, is 7.46 mₑ. At the edge's own wavevector, the next band lies 0.09 eV lower. Among the states within 0.1 eV of the edge, that vertical distance falls to about 0.05 eV."]}, "run_times": {"this_property": ["r²SCAN single point with band energies, 5 runs (40 atoms, 24 k-points): from 36 s (bands at 68 k-points) to 2.2 min (bands at 320 k-points) on 16 vCPUs (AMD EPYC), summing to 8.2 min.", "BoltzTraP2, band interpolation and Boltzmann transport (40 atoms, 7 bands, 492 irreducible k-points): 9 s on 4 vCPUs (AMD EPYC).", "Together these used 2.2 vCPU-hours."]}}